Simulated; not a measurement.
{"formula": "BaGa2B2O7", "space_group": "Cmcm", "property": "thermal expansion", "method": {"name": "the quasi-harmonic approximation to first order (Grüneisen's relation), by finite displacements in r²SCAN", "program": "The DFT code for the forces and stresses, with our own scripts for the phonons and their sums", "known_error": "In our test of r²SCAN on 31 insulators without moments, mostly simple and all bonded in three dimensions, the mean coefficient near 300 K was typically 9% from the measured one, and nine in ten were within 20%, while the seven whose axes were compared, all uniaxial, were typically 1 × 10⁻⁶/K off along an axis and 4 at worst, which a crystal that expands more may exceed."}, "notes": ["The phonons are frozen waves at 2 special wavevectors, in supercells of up to 96 atoms, with the crystal pulled and pushed by up to 0.8%.", "The modes and the stiffness are kept as at 0 K, so above 300 K a real crystal's coefficient usually rises further than these do.", "The full quasi-harmonic approximation, which lets the crystal soften as it swells and here, as a simplification, takes each frequency as a straight line in the strain, tends to overshoot in insulators.", "The listed modes are at the volume of 0 K, and their Grüneisen parameters are for pressure from all sides. A single mode's is less sure than a group's, above all at a low frequency.", "Left out are defects, melting and other changes of phase, and any anharmonicity beyond the modes' shift with strain.", "A mean coefficient is over the directions, and at one temperature unless a range is named. The bulk moduli are Reuss's bound. Those at 0 and 300 K are the static lattice's at those temperatures' volumes, so they have only the softening that comes from swelling. The modes are grouped by frequency, and their Grüneisen parameters are weighted by heat capacity. Those, the thermal pressures and any compliances are at the volume of 0 K with zero-point motion, and the mean coefficient is the thermal pressure over three times the modulus there.", "Wavevectors q are in the reciprocal axes of the conventional cell.", "The remaining notes are on the crystal's structure and ground state.", "The gap in r²SCAN is typically 20 to 30% too narrow, by our tests."], "caution": "Some of these results are doubtful; see the notes after them.", "values": {"mean_linear_expansion_at_300_K_1e-6_per_K": 6.8, "expansion_by_axis_at_300_K_1e-6_per_K": {"a": 6.5, "b": 1.6, "c": 12.2}, "thermal_pressure_by_axis_at_300_K_MPa_per_K": {"a": 1.6, "b": 1.4, "c": 1.9}, "compliances_at_0_K_per_TPa": {"S11": 10.3, "S22": 7.17, "S33": 9.26, "S12": -4.03, "S13": -2.03, "S23": -1.31}, "mean_linear_expansion_by_temperature_1e-6_per_K": {"100 K": null, "200 K": 5.6, "300 K": 6.8, "400 K": 7.4, "500 K": 7.8, "700 K": 8.3, "1000 K": 8.6, "1300 K": 8.7}, "mean_linear_expansion_from_300_to_1000_K_1e-6_per_K": 8.0, "fully_quasi_harmonic_expansion_at_300_K_1e-6_per_K": 6.9, "mean_gruneisen_parameter_at_300_K": 0.77, "mean_frequency_by_third_of_the_modes_cm-1": {"lowest": 134, "middle": 391, "highest": 949}, "gruneisen_parameter_by_third_of_the_modes": {"lowest": 0.9, "middle": 0.7, "highest": 0.4}, "part_of_mean_expansion_by_third_of_the_modes_1e-6_per_K": {"lowest": 3.9, "middle": 2.4, "highest": 0.5}, "thermal_pressure_at_300_K_MPa_per_K": 1.7, "zero_point_swelling_percent_of_volume": 0.71, "volume_at_300_K_Å3_per_atom": 12.51, "density_at_300_K_g_per_cm3": 4.54, "static_bulk_modulus_GPa": 86, "bulk_modulus_at_0_K_GPa": 84, "bulk_modulus_at_300_K_GPa": 83, "heat_capacity_at_constant_pressure_at_300_K_J_per_K_mol_atoms": 16.6, "specific_heat_at_300_K_J_per_g_K": 0.484, "calculated_wavevectors": [{"at": "q = (1/4, 1/4, 1/4)", "percent_of_zone": 50.0, "modes_as_cm-1_and_gruneisen_parameter": [[43, 0.2], [58, 0.8], [68, 1.0], [76, 1.4], [84, 1.4], [89, 0.8], [92, 0.9], [97, 1.4], [110, 2.1], [112, 1.1], [121, 2.4], [126, 1.6], [132, 1.7], [147, 1.0], [151, 0.7], [157, -0.4], [160, 0.9], [166, 0.5], [177, 0.57], [179, 0.16], [185, 0.9], [190, 0.54], [208, 0.52], [217, 0.2], [226, 0.26], [235, 0.56], [275, 0.46], [280, 0.48], [284, 0.6], [296, 0.52], [303, 0.58], [307, 0.89], [315, 0.76], [325, 0.76], [334, 0.76], [358, 0.86], [428, 0.73], [435, 0.76], [452, 1.08], [459, 1.12], [461, 1.17], [476, 1.04], [484, 0.7], [488, 0.84], [494, 0.79], [517, 1.02], [582, 0.42], [589, 0.43], [664, -0.18], [669, 0.72], [674, 0.25], [682, -0.14], [693, 0.1], [699, 0.49], [705, 0.56], [713, 0.36], [720, 0.48], [731, 0.51], [742, 0.85], [758, 0.83], [857, 0.41], [858, 0.41], [1026, 0.2], [1030, 0.21], [1231, 0.42], [1250, 0.41], [1297, 0.41], [1310, 0.39], [1344, 0.3], [1360, 0.31], [1366, 0.3], [1385, 0.32]]}, {"at": "q = (3/4, 1/4, 1/4)", "percent_of_zone": 50.0, "modes_as_cm-1_and_gruneisen_parameter": [[58, 0.4], [68, 1.3], [76, 1.2], [79, 1.3], [83, 0.9], [93, 0.4], [99, 1.4], [110, 1.4], [113, 2.2], [115, 2.1], [126, 2.5], [132, 0.7], [145, 1.0], [156, 0.8], [158, 0.4], [166, -0.1], [168, 0.2], [172, 0.61], [176, 0.72], [176, 0.43], [181, 0.64], [193, 0.31], [212, 0.46], [214, 0.06], [230, 0.44], [233, 0.51], [266, 0.51], [269, 0.61], [286, 0.32], [294, 0.37], [300, 0.66], [305, 0.84], [313, 0.81], [322, 0.91], [327, 0.77], [364, 0.95], [421, 0.76], [430, 0.74], [456, 1.1], [458, 1.11], [459, 1.13], [477, 1.07], [485, 0.85], [488, 0.71], [494, 0.91], [530, 0.82], [577, 0.44], [587, 0.46], [664, -0.22], [672, 0.45], [678, 0.56], [679, 0.43], [683, 0.0], [693, 0.08], [699, 0.45], [713, 0.4], [717, 0.46], [729, 0.51], [742, 0.89], [750, 0.86], [854, 0.4], [860, 0.41], [1033, 0.2], [1037, 0.2], [1237, 0.42], [1274, 0.39], [1298, 0.4], [1306, 0.4], [1328, 0.31], [1347, 0.3], [1382, 0.3], [1398, 0.34]]}]}, "measured": ["Measured: volume 12.36 Å³/atom (diffraction)."], "structure": {"cell": {"a": 11.707, "b": 8.73, "c": 5.81}, "sites": [["Ba", "4c", 0, 0.195, 0.25], ["Ga", "8g", 0.2085, 0.9191, 0.25], ["B", "8g", 0.1114, 0.6067, 0.25], ["O", "4c", 0, 0.6662, 0.25], ["O", "8e", 0.1336, 0, 0], ["O", "8g", 0.1336, 0.4531, 0.25], ["O", "8g", 0.1989, 0.7082, 0.25]], "relaxed_in": "r²SCAN", "starting_structure": "a measured one from the Crystallography Open Database"}, "ground_state": {"method": "r²SCAN", "program": "dft", "energy_above_hull_meV_per_atom": 0, "magnetic_order": "none"}, "notes_on_the_results": {"notes": ["As a check, a set that samples the zone more coarsely (one special wavevector, in a supercell of 96 atoms) gives a mean coefficient of 6.7 × 10⁻⁶/K and a mean Grüneisen parameter of 0.77, both at 300 K. Along an axis the two sets' coefficients differ by up to 0.4 × 10⁻⁶/K. Both sets were chosen by the learned potentials PET-OMAD and PET-MAD, which give 7.3 and 2.9 × 10⁻⁶/K for the mean coefficient at 300 K, on structures that the potentials relaxed and DFT didn't.", "At 100 K these wavevectors give a mean coefficient of 3.6 × 10⁻⁶/K, which may be far off and isn't counted as a result, since they stand poorly for the lowest modes.", "In the coarser set of wavevectors, the Grüneisen parameters of the groups of modes differ by up to 0.02, and their mean frequencies by up to 2%.", "Modes with a negative Grüneisen parameter cancel under 1% of what the rest adds to the mean coefficient. In the coarser set that share is 0%.", "In DFT the crystal has no imaginary mode at the wavevectors that were calculated for these numbers, near the volume that zero-point motion gives it. It is stable throughout the zone in the learned potentials PET-OMAD, PET-MAD and PET-OMat, on structures that the potentials relaxed and DFT didn't.", "A separate calculation of its harmonic spectrum, by frozen waves, found no imaginary mode at its own wavevectors."]}, "run_times": {"this_property": ["The learned potential PET-OMAD, relaxation, and quasi-harmonic phonons in supercells (24-atom unit cell): 5.7 min on 4 vCPUs (AMD EPYC).", "The learned potential PET-MAD, relaxation, and quasi-harmonic phonons in supercells (24-atom unit cell): 12 min on 4 vCPUs (AMD EPYC).", "The learned potential PET-OMat, relaxation, and quasi-harmonic phonons in supercells (24-atom unit cell): 8.5 min on 4 vCPUs (AMD EPYC).", "r²SCAN single point, 38 runs (24 atoms, 90 k-points): 18 to 79 s each on 4 vCPUs (Intel Xeon), summing to 22 min.", "r²SCAN single point, 432 runs (96 atoms, 12 k-points): 17 to 78 s each on 16 vCPUs, summing to 4.7 h.", "Together these used 78 vCPU-hours."]}}